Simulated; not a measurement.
{"material": "amorphous Ta₆₂Si₃₈", "nominal_atomic_percent": {"Si": 38.0, "Ta": 62.0}, "how_its_cells_were_made": "The learned potential PET-MAD-S 1.6 cooled 6 melts of about 100 atoms (starting temperature 2800 to 3100 K) at 31 to 34 K/ps, with its pressure corrected to DFT's, to 45% of their starting temperature, and then to 300 K in a few ps. VASP, in r²SCAN at one k-point, without spin, then relaxed each glass's atoms and volume at 0 K. So fast a quench leaves more disorder than a real glass has, and the composition may really crystallise or unmix.", "cell": "Number 1 of 6. One cell's values scatter about the glass's.", "atoms_in_the_cell": {"Si": 38, "Ta": 62}, "structure": {"method": "A learned potential's quench, relaxed in r²SCAN by VASP.", "cubic_cell_side_angstrom": 11.769, "positions_angstrom": {"Si": [[11.0, 10.93, 8.67], [9.42, 11.42, 4.51], [4.01, 9.27, 3.68], [8.01, 8.5, 9.29], [9.75, 8.79, 11.71], [2.36, 2.6, 7.03], [9.11, 3.81, 10.44], [5.27, 0.93, 9.1], [3.8, 10.77, 8.37], [1.11, 3.1, 9.51], [7.07, 11.44, 0.45], [0.24, 6.89, 3.91], [2.93, 7.28, 6.58], [0.54, 1.56, 4.84], [6.8, 9.97, 2.51], [4.27, 8.71, 11.49], [10.73, 0.66, 0.47], [9.2, 3.22, 7.95], [7.63, 1.36, 9.6], [8.03, 3.56, 3.59], [2.31, 11.21, 6.42], [1.11, 6.93, 8.97], [4.23, 5.35, 9.74], [3.41, 4.89, 5.53], [6.36, 3.07, 1.77], [10.22, 4.77, 6.36], [2.21, 0.21, 1.36], [7.79, 7.28, 4.66], [7.15, 0.96, 5.58], [3.08, 6.72, 1.07], [1.01, 1.06, 11.05], [11.52, 6.43, 11.09], [10.05, 1.38, 2.68], [10.43, 6.02, 1.37], [11.25, 8.92, 6.78], [10.75, 3.72, 2.65], [3.06, 2.38, 4.62], [6.8, 6.22, 0.57]], "Ta": [[8.5, 7.67, 2.14], [0.81, 4.24, 4.69], [5.8, 10.3, 10.05], [6.47, 11.11, 7.41], [1.61, 8.17, 11.13], [4.68, 10.82, 1.38], [9.31, 10.61, 1.78], [4.28, 9.5, 6.21], [2.31, 9.39, 1.7], [9.31, 7.18, 6.8], [1.5, 9.42, 8.17], [0.06, 11.17, 2.87], [8.97, 6.38, 10.95], [3.63, 4.45, 3.01], [7.39, 9.78, 4.95], [7.13, 8.88, 0.13], [7.56, 4.99, 5.82], [7.41, 0.91, 2.93], [11.4, 3.58, 0.01], [1.37, 9.12, 4.94], [8.94, 10.96, 10.36], [6.5, 7.85, 7.22], [6.73, 2.7, 7.51], [1.99, 5.25, 10.82], [2.61, 2.71, 0.23], [11.54, 8.35, 1.89], [6.06, 7.03, 10.04], [11.03, 4.92, 8.96], [1.07, 5.27, 1.86], [5.24, 5.18, 7.45], [8.04, 5.49, 8.51], [5.3, 11.51, 4.29], [4.35, 1.13, 6.67], [2.68, 6.93, 3.84], [8.48, 1.8, 0.26], [3.72, 7.96, 9.02], [5.18, 6.79, 4.96], [5.68, 3.09, 4.7], [5.35, 1.5, 11.59], [9.09, 0.76, 7.49], [6.63, 5.51, 3.04], [10.61, 1.68, 9.72], [11.63, 2.71, 7.1], [8.51, 4.44, 1.22], [6.51, 3.8, 10.23], [1.19, 2.31, 2.53], [5.21, 7.66, 2.02], [8.97, 9.86, 7.23], [9.41, 2.36, 5.21], [2.59, 11.53, 3.9], [3.76, 2.88, 9.35], [2.93, 10.98, 10.77], [2.26, 4.96, 7.88], [4.69, 4.63, 0.45], [10.68, 8.24, 9.28], [11.51, 11.37, 6.09], [0.04, 10.38, 11.23], [10.21, 8.85, 4.44], [9.77, 5.71, 3.95], [4.22, 1.74, 2.39], [1.51, 0.58, 8.56], [0.34, 6.57, 6.43]]}}, "density": {"method": "The volume that VASP's r²SCAN gave after the learned potential's quench.", "known_error": "Against 31 measured amorphous metals it was 3% high on average, and its root-mean-square error in a change was 9%.", "g_per_cm3": 12.5}, "resistivity": {"method": "Calculated by the Kubo–Greenwood formula, in r²SCAN without spin, by our plane-wave PAW DFT code, at 500 eV on a shifted 3×3×3 mesh. The formula's delta function is broadened to a half-width of 0.1 eV at 1/e of its height. The conductivity is averaged over the axes. The structure is VASP's relaxed one, with no thermal motion, so the temperature enters only by the Fermi function. Spin–orbit coupling, localisation beyond the cell, and a real sample's impurities, voids and surfaces are left out.", "known_error": "It narrowly missed our bar on 93 measured amorphous metals with under 40% of Mn, Fe and Co. It was about 10% low on average, and the root-mean-square error of the logarithm was 26% (32% among films), against 53% for one constant. By a split made afterwards, the 71 that are based on transition metals give 21% against 28%, with 83% of clearly different pairs in the right order, where our bar is 85%. All ten that measure over 300 µΩ cm came out at 0.4 to 0.7 of that. Only one of the 93 held nitrogen, and none was a boride or phosphide of an early transition metal.", "cautions": ["Some of these results are doubtful; see the notes after them."], "at_300_k_microohm_cm": 199.0, "at_other_broadenings_microohm_cm": {"0.05 eV": 228.0, "0.2 eV": 184.0, "0.4 eV": 176.0}, "notes_on_the_results": {"cautions": ["In this cell, the program found no broadening at which the conductivity is level at 300 K.", "Among the checked alloys that were calculated at 100 to 200 µΩ cm, one constant did as well as this method (22%), so a small difference from another such alloy may not be real."]}}, "density_of_states": {"method": "Our sums over the same levels, in r²SCAN without spin, by our plane-wave PAW DFT code, each broadened by exp(−x²/s²) with s = 0.15 eV, and counting both spins.", "known_error": "It wasn't checked against measurements. A measured Sommerfeld coefficient is larger than the bare one, by the electrons' coupling to vibrations and spins.", "at_the_fermi_level_per_ev_and_atom": 0.47}, "run_times": ["r²SCAN ground state and Kubo–Greenwood sums in our DFT code (100 atoms): 196 s on 16 vCPUs (AMD EPYC)."]}